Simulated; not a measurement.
{"formula": "ZrInSb", "space_group": "P4/nmm", "property": "Mössbauer parameters", "of": {"nucleus": "121Sb"}, "method": {"name": "r²SCAN+rVV10", "program": "dft", "known_error": "In our tests its isomer shifts missed 16 measured ones by 0.5 mm/s on average, and its quadrupole couplings missed 83 measured ones of various elements, three of them Sb's, by 10% in the median."}, "notes": ["The parameters are for atoms at rest. Velocities are for the γ ray of 37.13 keV. The coupling is eQVzz, for the ground level's tabulated quadrupole moment Q of −543 mb (Stone, IAEA, INDC(NDS)-0833, 2021).", "The isomer shift is against InSb, from the density at the nucleus by a straight line that is fitted to the measured shifts of 16 sites. In our tests that line put InSb itself at +0.47 mm/s, and not at zero. How well it ranks similar crystals hasn't been tested.", "Spin–orbit coupling is left out, which can move the gradients at and beside In and Sb. In our tests it moved some heavy elements' by next to nothing, and Bi's in Bi₂Se₃ by over half."], "values": {"sites": {"Sb": {"isomer_shift_mm_per_s": 0.55, "quadrupole_coupling_mm_per_s": -3.81, "Vzz_1e21_V_per_m2": 8.69, "asymmetry": 0, "Vzz_axis": "along c (towards a neighbouring Zr)"}}}, "structure": {"origin_choice": 2, "cell": {"a": 3.859, "c": 9.839}, "sites": [["Zr", "2c", 0.25, 0.25, 0.097], ["In", "2c", 0.25, 0.25, 0.418], ["Sb", "2c", 0.25, 0.25, 0.7924]], "relaxed_in": "r²SCAN+rVV10", "starting_structure": "a calculated one from the Alexandria database"}, "ground_state": {"method": "r²SCAN+rVV10", "program": "dft", "energy_above_hull_meV_per_atom": 68, "magnetic_order": "none"}, "notes_on_the_results": {"notes": ["By Löwdin's projections, Sb's valence shell holds 1.55 s and 3.54 p electrons, of which the p orbital along the axis of Vzz holds 1.14 electrons, and the two across it 1.20 each on average. These counts move charge from anions to cations, so they compare only between sites with like neighbours, and to about 0.03 electron. In our tests an imbalance of under 0.2 electron followed the gradient poorly. In a few test crystals an s electron was worth about −19 mm/s of shift, and a p electron +1."]}, "run_times": {"this_property": ["r²SCAN+rVV10 single point with electric field gradients (6 atoms, 2,700 k-points): 10 s on 16 vCPUs (AMD EPYC).", "r²SCAN+rVV10 single point with electric field gradients (6 atoms, 1,296 k-points): 16 s on 4 vCPUs (AMD EPYC).", "r²SCAN+rVV10 single point (6 atoms, 588 k-points): 14 s on 4 vCPUs (AMD EPYC).", "Together these used 4.7 vCPU-minutes."]}}